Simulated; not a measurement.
{"material": "amorphous SiO₂/largely crystalline HfO₂ with an oxide layer of 75% Te and 25% Ga", "family": "dipole layers between amorphous silica and largely crystalline hafnia", "design": {"dopant": "Ga", "codopant": "Te", "share": 75}, "added_cations_1e14_per_cm2": {"Ga": 1.81, "Te": 5.44}, "method": "Learned potentials made this structure. NEP89 quenched the two films, and PET-MAD relaxed them, and then, with every mass set to 25 u, melted the middle of the stack at 5000 K, held it at 3200 K for 4.5 ps, cooled it to 1400 K in 9 ps and then to 100 K, and relaxed it. r²SCAN at 500 eV (PAW, Γ point, dipole correction) then relaxed it for up to 12 steps, towards 0.12 eV/Å. Atoms tagged 0 stayed where the potentials put them, and those tagged 2 moved as one body. The undoped stacks' and crystalline oxides' values were calculated beforehand in the DFT code, with the same PAW files. A threshold shift is the vacuum step of a blank, which is the same stack with a layer of HfO₂, less this stack's.", "check_against_measurements": "This method missed its check: for six elements, differences between mean shifts were 0.32 V off, where 0.25 was allowed and predicting no change gives 0.44. That supports a large change's direction, and not its size. The other quantities are unchecked. No measured shift was compared for Ga. No measured shift was compared for Te.", "limits": "There is no silicon channel, gate metal or fixed charge, and the layer was put at the interface by hand. The potentials have no explicit long-range electrostatics. PET-MAD's energies favour large dipoles more than r²SCAN's do, so it probably exaggerates differences between layers. The slab's free faces can set its gap. The melt's height is fixed by an assumed volume for each oxide, which the added thickness mostly repeats.", "note": "This is one small glass. Its step scatters from glass to glass by 0.6 to 1.2 V, depending on the layer, so only the mean of many is a prediction. A state's shares are as the DFT code divides it among the atoms, and another division would give other shares.", "zero_of_the_shifts": "The blank only adds HfO₂ to HfO₂, which should shift nothing, yet its vacuum step lies 0.26 ± 0.05 V from that of the stack with no layer, for an unknown cause. So the zero of these shifts is unsure by about that much, and those from the blank were mostly more negative than the measured ones.", "threshold_shift_of_all_cells_V": {"mean": -0.64, "standard_error": 0.068, "cells": 127, "mean_from_the_stack_with_no_layer": -0.374}, "r2SCAN": {"vacuum_step_hafnia_less_silica_eV": -0.38, "slab_gap_eV": 3.57, "highest_filled_state_shares": {"O": 0.81, "Si": 0.02, "Hf": 0.01, "Te": 0.16, "Ga": 0.0}, "lowest_empty_state_shares": {"O": 0.47, "Si": 0.03, "Hf": 0.03, "Te": 0.43, "Ga": 0.05}, "threshold_shift_V": -0.887, "largest_force_left_eV_per_angstrom": 0.114, "dopants": {"Ga": {"effective_coordination_number": 4.4, "oxygen_bond_angstrom": 1.875, "share_of_its_oxygens_on_Si": 0.33, "share_of_its_oxygens_on_Hf": 0.67}, "Te": {"effective_coordination_number": 3.49, "oxygen_bond_angstrom": 1.938, "share_of_its_oxygens_on_Si": 0.43, "share_of_its_oxygens_on_Hf": 0.52}}, "Si_O_Si_bridges": 39, "oxygens_on_one_Si": 18, "O_O_bonds": 0}, "structure_from_the_learned_potentials": {"cell_angstrom": [10.5, 10.5, 30.0], "elements": "O O Si O O O O O O Si Si O Si Si Si O O O Si O O O Si O O O Si Si O O Si O O O Si O Si O O Si O O O O O Si O Si O Si Si O O Si Si Si O O O O O Si O O O O Si Si O O O O Hf O O Hf Hf O O Hf O O O Hf O O O O O O O O O Hf O O O Hf Hf O O Hf O Hf O O Hf O Hf O Hf O O O Hf O Hf Hf O O O O O Hf Hf O Hf Hf Hf Hf O O O O O O Hf O O O O Hf O O O O O Te O O Te Te O O O O Te Ga O Te O O Te O Ga O O", "tags": "01111011100000101111101111100001011011100010001001100011011011101101010121122121111122211211222211222111122221212111122222112112111111221122222211111111111111111111111", "positions_angstrom": [[4.499, 5.243, 8.27], [2.081, 2.532, 9.742], [3.069, 7.383, 14.578], [5.388, 2.076, 20.356], [9.882, 3.584, 12.678], [5.368, 9.921, 8.1], [1.941, 5.045, 20.93], [9.596, 1.145, 11.616], [10.418, 7.232, 9.474], [0.792, 3.009, 8.92], [7.914, 2.068, 6.646], [8.447, 5.785, 8.779], [2.76, 0.124, 5.906], [0.438, 2.083, 6.136], [6.15, 6.529, 11.671], [2.792, 8.955, 5.492], [7.654, 6.763, 11.049], [5.025, 6.502, 10.486], [1.128, 6.682, 10.443], [9.629, 9.266, 17.252], [1.292, 1.774, 17.057], [0.823, 3.657, 5.751], [3.756, 10.44, 11.389], [3.932, 4.101, 10.629], [6.2, 1.082, 10.125], [0.433, 5.695, 11.506], [4.948, 2.681, 15.933], [3.788, 9.513, 8.293], [1.086, 4.467, 8.202], [6.609, 2.054, 5.641], [2.963, 7.455, 6.323], [6.912, 1.804, 13.163], [4.731, 3.863, 6.016], [1.762, 7.744, 13.672], [3.955, 5.495, 9.768], [4.02, 1.155, 5.487], [2.898, 2.902, 11.066], [0.065, 9.358, 12.591], [5.931, 7.714, 12.72], [8.201, 5.135, 7.322], [9.337, 1.757, 5.893], [6.716, 5.608, 6.753], [3.822, 1.571, 11.335], [8.079, 3.522, 7.35], [2.84, 0.066, 7.525], [6.01, 0.874, 8.516], [5.065, 10.048, 12.262], [5.057, 2.26, 6.174], [9.622, 5.495, 6.552], [9.435, 2.73, 11.366], [5.192, 5.172, 14.079], [3.342, 8.028, 7.8], [1.396, 0.926, 5.446], [5.08, 5.308, 6.741], [1.534, 8.796, 12.452], [3.028, 6.34, 17.252], [7.493, 1.018, 7.837], [8.03, 7.642, 15.882], [3.734, 5.967, 14.073], [1.676, 6.366, 6.34], [2.442, 6.044, 9.733], [5.372, 9.004, 13.485], [10.093, 3.128, 9.954], [4.261, 6.503, 5.942], [3.613, 9.771, 9.917], [2.592, 7.463, 16.114], [0.707, 5.04, 6.689], [9.308, 10.052, 11.857], [0.707, 1.94, 7.718], [6.142, 2.755, 17.022], [5.08, 1.998, 7.786], [6.251, 9.63, 14.682], [8.974, 4.723, 23.016], [5.495, 10.034, 20.909], [5.53, 4.843, 20.978], [3.723, 2.136, 24.121], [7.223, 2.137, 24.123], [8.139, 9.822, 12.901], [5.472, 6.085, 24.496], [6.61, 6.422, 16.787], [9.281, 2.792, 17.057], [4.604, 6.068, 17.033], [0.43, 4.382, 18.644], [9.776, 0.899, 16.895], [0.219, 8.859, 22.74], [8.976, 3.28, 24.545], [3.722, 8.858, 22.736], [4.596, 10.436, 18.505], [0.173, 0.652, 15.103], [3.727, 6.137, 22.537], [7.985, 2.68, 19.439], [10.168, 5.633, 14.711], [7.217, 8.857, 22.738], [8.967, 9.971, 23.023], [7.221, 6.138, 22.537], [8.968, 0.837, 24.495], [10.492, 7.697, 19.91], [5.82, 8.853, 19.275], [5.47, 9.975, 23.026], [7.227, 3.608, 22.729], [1.972, 3.278, 24.539], [9.283, 9.065, 19.307], [8.2, 4.972, 16.645], [2.295, 3.493, 18.088], [8.936, 5.176, 20.806], [0.223, 6.139, 22.536], [5.475, 4.725, 23.014], [5.471, 0.84, 24.502], [0.22, 7.382, 24.126], [8.919, 10.327, 20.873], [3.721, 7.383, 24.126], [6.244, 5.953, 14.943], [8.967, 8.526, 24.55], [5.226, 7.192, 20.118], [0.235, 5.77, 20.16], [10.48, 0.353, 18.843], [7.058, 5.992, 20.377], [0.221, 2.135, 24.119], [1.97, 6.083, 24.492], [3.725, 3.607, 22.727], [1.971, 0.836, 24.492], [0.219, 0.888, 22.536], [4.04, 8.618, 14.288], [7.187, 1.223, 20.361], [7.217, 7.382, 24.127], [2.512, 10.078, 12.357], [10.182, 4.675, 16.55], [1.97, 9.97, 23.02], [6.086, 10.466, 16.762], [3.781, 5.707, 20.271], [2.292, 2.021, 19.621], [5.035, 3.63, 14.581], [7.65, 7.882, 19.59], [4.938, 1.093, 15.58], [3.729, 0.888, 22.538], [1.971, 8.526, 24.548], [3.952, 0.847, 20.236], [2.743, 6.746, 18.806], [7.218, 0.888, 22.539], [0.223, 3.608, 22.725], [5.468, 8.529, 24.554], [1.975, 4.722, 23.014], [8.971, 6.085, 24.494], [5.474, 3.282, 24.54], [8.973, 9.301, 10.475], [5.958, 8.486, 17.273], [6.831, 5.278, 18.569], [6.224, 2.466, 11.565], [1.786, 7.995, 11.099], [7.26, 10.455, 18.686], [0.609, 1.298, 20.406], [8.517, 7.608, 9.503], [5.855, 5.155, 12.543], [2.035, 5.1, 16.822], [3.429, 2.888, 16.48], [1.877, 10.414, 20.858], [9.854, 7.83, 15.866], [7.527, 0.388, 14.167], [0.804, 3.39, 15.016], [0.818, 4.748, 13.254], [3.788, 4.204, 19.025], [10.253, 6.635, 17.257], [1.773, 1.761, 15.207], [7.887, 3.15, 11.012], [7.604, 3.585, 17.849], [7.905, 0.605, 15.954], [2.036, 3.177, 12.369]]}, "structure_after_r2SCAN": {"cell_angstrom": [10.5, 10.5, 30.0], "elements": "O O Si O O O O O O Si Si O Si Si Si O O O Si O O O Si O O O Si Si O O Si O O O Si O Si O O Si O O O O O Si O Si O Si Si O O Si Si Si O O O O O Si O O O O Si Si O O O O Hf O O Hf Hf O O Hf O O O Hf O O O O O O O O O Hf O O O Hf Hf O O Hf O Hf O O Hf O Hf O Hf O O O Hf O Hf Hf O O O O O Hf Hf O Hf Hf Hf Hf O O O O O O Hf O O O O Hf O O O O O Te O O Te Te O O O O Te Ga O Te O O Te O Ga O O", "tags": "01111011100000101111101111100001011011100010001001100011011011101101010121122121111122211211222211222111122221212111122222112112111111221122222211111111111111111111111", "positions_angstrom": [[4.499, 5.243, 8.27], [2.069, 2.537, 9.746], [3.048, 7.426, 14.422], [5.285, 2.17, 20.172], [9.835, 3.66, 12.581], [5.368, 9.921, 8.1], [1.828, 5.164, 20.766], [9.583, 1.189, 11.52], [10.435, 7.206, 9.261], [0.792, 3.009, 8.92], [7.914, 2.068, 6.646], [8.447, 5.785, 8.779], [2.76, 0.124, 5.906], [0.438, 2.083, 6.136], [6.19, 6.601, 11.576], [2.792, 8.955, 5.492], [7.685, 6.878, 10.963], [5.044, 6.56, 10.412], [1.079, 6.762, 10.35], [9.631, 9.363, 17.119], [1.254, 1.829, 16.887], [0.823, 3.657, 5.751], [3.722, 10.497, 11.352], [3.88, 4.168, 10.639], [6.206, 1.095, 10.115], [0.352, 5.82, 11.434], [4.905, 2.75, 15.778], [3.788, 9.513, 8.293], [1.086, 4.467, 8.202], [6.609, 2.054, 5.641], [2.963, 7.455, 6.323], [6.898, 1.895, 13.088], [4.731, 3.863, 6.016], [1.759, 7.763, 13.49], [3.945, 5.545, 9.757], [4.02, 1.155, 5.487], [2.874, 2.942, 11.068], [-0.001, 9.46, 12.638], [5.941, 7.776, 12.621], [8.201, 5.135, 7.322], [9.337, 1.757, 5.893], [6.716, 5.608, 6.753], [3.826, 1.623, 11.29], [8.079, 3.522, 7.35], [2.84, 0.066, 7.525], [6.01, 0.874, 8.516], [5.037, 10.103, 12.196], [5.057, 2.26, 6.174], [9.622, 5.495, 6.552], [9.392, 2.777, 11.297], [5.2, 5.254, 13.947], [3.342, 8.028, 7.8], [1.396, 0.926, 5.446], [5.08, 5.308, 6.741], [1.452, 8.885, 12.36], [2.957, 6.438, 17.089], [7.493, 1.018, 7.837], [7.985, 7.773, 15.801], [3.73, 6.021, 13.913], [1.676, 6.366, 6.34], [2.45, 6.139, 9.74], [5.367, 9.05, 13.391], [10.064, 3.176, 9.897], [4.261, 6.503, 5.942], [3.594, 9.789, 9.9], [2.515, 7.543, 15.939], [0.707, 5.04, 6.689], [9.295, 10.094, 11.761], [0.707, 1.94, 7.718], [6.096, 2.774, 16.879], [5.08, 1.998, 7.786], [6.244, 9.688, 14.577], [8.858, 4.844, 22.853], [5.393, 10.14, 20.74], [5.419, 4.964, 20.812], [3.606, 2.257, 23.958], [7.106, 2.258, 23.96], [8.018, 9.905, 12.68], [5.355, 6.206, 24.333], [6.541, 6.544, 16.661], [9.203, 2.876, 16.942], [4.537, 6.183, 16.871], [0.355, 4.472, 18.467], [9.733, 1.009, 16.745], [0.102, 8.98, 22.577], [8.859, 3.401, 24.382], [3.606, 8.979, 22.574], [4.514, 10.543, 18.329], [0.101, 0.763, 14.934], [3.61, 6.258, 22.375], [7.898, 2.769, 19.308], [10.072, 5.689, 14.524], [7.1, 8.978, 22.575], [8.851, 10.092, 22.86], [7.104, 6.259, 22.375], [8.852, 0.958, 24.333], [10.37, 7.795, 19.752], [5.726, 8.953, 19.11], [5.354, 10.096, 22.863], [7.111, 3.729, 22.567], [1.855, 3.399, 24.376], [9.18, 9.176, 19.169], [8.111, 5.05, 16.49], [2.241, 3.592, 17.902], [8.83, 5.288, 20.641], [0.107, 6.26, 22.373], [5.359, 4.846, 22.852], [5.355, 0.961, 24.339], [0.103, 7.503, 23.963], [8.785, 10.409, 20.723], [3.605, 7.504, 23.963], [6.217, 6.079, 14.815], [8.85, 8.647, 24.387], [5.124, 7.304, 19.959], [0.126, 5.865, 19.992], [10.357, 0.498, 18.727], [6.955, 6.102, 20.222], [0.105, 2.256, 23.957], [1.854, 6.204, 24.329], [3.609, 3.728, 22.565], [1.854, 0.957, 24.33], [0.102, 1.009, 22.374], [4.034, 8.655, 14.18], [7.086, 1.314, 20.21], [7.101, 7.503, 23.964], [2.454, 10.151, 12.291], [10.078, 4.747, 16.405], [1.854, 10.091, 22.858], [6.021, 10.574, 16.614], [3.673, 5.823, 20.116], [2.214, 2.137, 19.448], [5.042, 3.718, 14.449], [7.552, 7.97, 19.396], [4.882, 1.172, 15.393], [3.612, 1.009, 22.376], [1.854, 8.646, 24.386], [3.861, 0.944, 20.062], [2.658, 6.864, 18.632], [7.102, 1.009, 22.376], [0.107, 3.729, 22.563], [5.352, 8.65, 24.392], [1.858, 4.843, 22.852], [8.855, 6.206, 24.331], [5.357, 3.403, 24.378], [9.136, 9.276, 10.381], [5.867, 8.588, 17.117], [6.746, 5.358, 18.42], [6.206, 2.518, 11.497], [1.588, 8.167, 10.946], [7.186, 10.542, 18.526], [0.539, 1.446, 20.25], [8.559, 7.639, 9.395], [5.909, 5.219, 12.434], [1.98, 5.192, 16.65], [3.396, 2.985, 16.323], [1.764, 10.54, 20.694], [9.8, 7.951, 15.758], [7.505, 0.438, 14.029], [0.715, 3.461, 14.896], [0.744, 4.842, 13.174], [3.696, 4.33, 18.857], [10.176, 6.71, 17.097], [1.694, 1.846, 15.03], [7.85, 3.188, 10.924], [7.516, 3.673, 17.718], [7.884, 0.676, 15.808], [2.004, 3.18, 12.368]]}, "run_times": ["melt and quench of 2 cells with the learned potential PET-MAD, 64 runs (167 atoms): 2,304 to 5,700 s each on 4 vCPUs (AMD EPYC, Intel Xeon).", "r²SCAN relaxation, 128 runs (167 atoms): 124 to 1,288 s each on 16 vCPUs (AMD EPYC, Intel Xeon).", "HSE06 single point, 3 runs (167 atoms): 437 to 602 s each on 16 vCPUs (AMD EPYC)."]}